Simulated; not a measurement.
{"formula": "K2Pt(CN)4Cl2", "space_group": "P2_1/c", "property": "Bader charges", "method": {"name": "r²SCAN, with Bader's analysis of the density", "program": "our DFT code", "known_error": "In our tests on over 100 crystals, our DFT code's and VASP's mean charges of an element differed by 0.01 e in the median, and by about 0.3 e at most, in perchlorates, where our DFT code's match a calculation with all the electrons."}, "notes": ["A Bader charge is not an oxidation state: in a salt it's usually smaller, and in an alloy it also counts how the atoms share the space.", "Our own script averages the atoms' charges, and gives any maximum of the density on a bond between two like atoms of a non-metal or metalloid to those atoms.", "The values leave out spin–orbit coupling.", "The remaining notes are on the crystal's structure and ground state.", "In our tests on compounds of Rh, Ir, Pd, Pt or Au with oxygen or a halogen, the gap in r²SCAN was typically 30 to 50% narrower than HSE06's, which may itself be too wide."], "values": {"mean_charges_e": {"K": 0.89, "Pt": 1.07, "C": 0.9, "N": -1.4, "Cl": -0.42}, "mean_basin_volumes_Å3": {"K": 21.1, "Pt": 14.3, "C": 10.8, "N": 22.4, "Cl": 33.6}}, "structure": {"cell": {"a": 7.131, "b": 8.98, "c": 8.534, "beta": 106.37}, "sites": [["K", "4e", 0.4838, 0.2271, 0.3742], ["Pt", "2a", 0, 0, 0], ["C", "4e", 0.1945, 0.5517, 0.7127], ["C", "4e", 0.2057, 0.5399, 0.3864], ["N", "4e", 0.315, 0.5787, 0.832], ["N", "4e", 0.3317, 0.5614, 0.3283], ["Cl", "4e", 0.1087, 0.2493, 0.037]], "relaxed_in": "r²SCAN", "starting_structure": "a measured one from the Crystallography Open Database"}, "ground_state": {"method": "r²SCAN", "program": "our DFT code", "energy_above_hull_meV_per_atom": 360, "magnetic_order": "none"}, "notes_on_the_results": {"notes": ["The basins leave out 2% of the cell, where the density is under 0.001 electrons per bohr³."]}, "run_times": {"this_property": ["Our DFT code, r²SCAN single point with Bader charges (26 atoms, 72 k-points): 16 s on 16 vCPUs (AMD EPYC)."]}}